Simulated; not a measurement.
{"property": "capture of carriers at a defect's level", "host": "β-Si₃N₄", "formula": "Si3N4", "space_group": "P6_3/m", "defect": "Al on a site of Si next to C on a site of Si", "symbol": "Al_Si–C_Si", "level": "(-2/-3)", "series": ["Capture at the levels of Al_Si–C_Si in β-Si₃N₄", "Capture at the (-2/-3) level of Al_Si in β-Si₃N₄, alone and with a neighbouring defect", "Capture at the (-2/-3) level of C_Si in β-Si₃N₄, alone and with a neighbouring defect"], "method": "Every value is calculated by DFT, and not measured, in our plane-wave PAW DFT code. Each is under its method's name: the screened hybrid HSE06; DD-r²SCAN, which is r²SCAN with a share of 1/ε∞ = 0.248 of unscreened exact exchange; the middle-range hybrid HISS; or plain r²SCAN, whose gap is too narrow. The cell has 168 sites, on r²SCAN's lattice, with one mean-value k-point and smooth cutoffs centred on 480 eV (HSE06 and HISS) and 510 eV (DD-r²SCAN and r²SCAN). Each charge's start came from a search of many sites, shapes and spins in r²SCAN and HSE06, on an earlier build. HSE06 relaxed those starts. To find two states that a downhill path joins, one charge's structure is then given the other charge and relaxed. Each method relaxed both states at those spins, and followed each along the line through the minima, with closed shells kept unpolarised. Lower electronic states were searched for at both minima's structures, and not at the other points. The points take a looser SCF tolerance than the default, which moved a test's energy by under 0.2 meV. Where the carrier leaves its orbital on the defect, the difference of the two curves is extended as a straight line. Levels have Kumagai and Oba's correction (Phys. Rev. B 89, 195205), and count from that method's own band edges. The ions beyond the cell are added, as a second vibration that a point charge displaces, to the relaxation energies, Huang–Rhys factors, light, barriers and cross-sections. Cross-sections follow Alkauskas, Yan and Van de Walle (Phys. Rev. B 90, 075202), on each method's anharmonic curves. All take HSE06's electron–phonon coupling with the bands within 26 meV of the edge, uncorrected for the cell's charge, and a point charge's Sommerfeld factor at HSE06's harmonic mean mass. That analysis is by our own code. There is no spin–orbit coupling, dispersion term, vibrational entropy or narrowing of the gap by vibrations.", "lab_check": {"result": "This kind missed most of the marks that were set before it was compared with measurements. Only its levels passed. The figures are HSE06's, mostly for Si, Ge and GaN, and no gate oxide or silicon nitride was checked.", "levels": "Passed in HSE06 and DD-r²SCAN, and missed in the other two. 55 of 57 were found, and missed by 0.13 eV on average (10% of the gap), and by up to 0.67. DD-r²SCAN's missed by 0.13, HISS's by 0.18 and r²SCAN's by 0.28. Differences within a host missed by 0.14 eV, which is 90% of their mean size, though those over 0.2 eV had the right sign in 93% of pairs. The only three in oxides (Ga₂O₃ and ZnO) were all about 0.4 eV too shallow (34 to 71% of their depth). HSE06's gaps of GaN and AlN are 8% too narrow, and the other hybrids' 5 to 16% too wide. Oxides' gaps may be further off.", "relaxation_energies": "Missed. 20 were too large by 0.17 eV on average (53% of the measured mean), as an offset and not a factor, and the other hybrids' were larger still. In GaN about 0.07 eV of that comes from how the measured ones are defined. Changes within a host were good to 28%, and those over 0.1 eV had the right sign in 96% of pairs. Ten phonon energies were 37% too low, largely as they leave out the ions beyond the cell.", "light": "Missed. All 16 energies were too low, by 0.45 eV on average (17%; DD-r²SCAN's missed by 12% and HISS's by 11%) and by up to 1.3 in ZnO, though changes over 0.2 eV within a host all had the right sign. Ten widths in GaN were within 11% on average, but their order was unreliable.", "cross_sections": "Missed badly. 30 of 44 got a value. The 16 that release under three times their relaxation energy were off by a median factor of 10, and by up to 10⁵. The other 14 were off by a median factor of about 6,000, and by up to 10¹⁰ or more, nearly all too low, as were all 7 at attractive centres.", "barriers": "Missed. The cross-sections' own had a value for only 11, which missed by 0.02 eV on average, or as much as their size. Of the 16 classical barriers on the curves, 8 were under 0.1 eV, and the rest were 0.12 to 2.3 eV. So a high barrier or a small cross-section here doesn't show that the real capture is slow."}, "known_error": "A random sample, of 69 levels of 25 defects, was repeated in HSE06 in a cell about twice as large, at one k-point. In gaps over 2 eV the levels moved by 0.3% of the gap on average, the relaxation energies by 1.5% of their mean and the barriers by 5% of theirs. In narrower gaps those were 1.3%, 7% and 27%, the last mostly in a few cases. Cross-sections typically moved under twofold, but at worst by over 10⁵ (in Ge). By the later, fuller set of those repeats, about one in nine distances between the minima, and one in seven Huang–Rhys factors, moved by 10% or more. Searching 26 crossings in all coordinates changed their barriers by about 20% of their mean, and lowered 5 by over 0.1 eV. In a small cell, VASP's HSE06 repeated 172 sums of the two relaxation energies to 0.3% of their mean in the wider gaps, and to 0.5% in the narrower. In one more it ended in another electronic state, and was 55% higher. A barrier that rests on an extended curve is rough. Searching 61 defects again, with three times the random moves, found a lower state at 7 of their 183 stable charges (4%).", "definitions": "Q is the mass-weighted distance along the straight line from the higher charge's minimum (x = 0) to the lower's (x = 1). A charge's relaxation energy is its energy at the other's structure above its own minimum. Its phonon energy is from the cell's curvature along Q about that minimum, and its Huang–Rhys factor counts the phonons in its relaxation. A barrier on the curves is the least classical energy at which the two states meet, with the carrier at its band's edge. Tunnelling or a crossing off the line can make a real activation energy far lower, and a repulsive centre's field adds to it. Marcus's is (released − λ)²/4λ, for the mean relaxation energy λ, where the two are within twofold. A capture is inverted if it releases more than the final charge's relaxation energy. Light's energies are vertical ones, between the level and that band's edge. They're given where they lie in the gap and both charges keep the carrier on the defect, and don't show that it glows. A width is at half height, for a Gaussian. It takes one vibration along the line for all those in the cell, and so is narrower than they would give wherever soft and stiff ones both take part. A cross-section is for direct capture by many phonons alone, into one final structure, and is the coefficient over √(3kT/m), with the density-of-states mass. It leaves out capture through excited or hydrogen-like states, other vibrations, Auger capture and light, so a real one can be far larger. The carrier is taken to be in its band, though many oxides trap holes by themselves. A host's atom between the sites, with an empty site beside it, has sometimes just swung aside by about 1 Å, with its bonds whole. A small v is a vacancy.", "notes_with_values_in_HSE06_unless_they_name_another_method": ["Some of these results are doubtful; see the notes after them."], "band_gap_eV": {"HSE06": 5.77, "DD-r²SCAN": 6.95, "HISS": 6.62, "r²SCAN": 4.99}, "level_above_valence_band_eV": {"HSE06": 4.66, "DD-r²SCAN": 5.34, "HISS": 5.29, "r²SCAN": 4.1}, "distance_between_the_minima_u½Å": {"HSE06": 2.34, "DD-r²SCAN": 2.42, "HISS": 2.37, "r²SCAN": 2.43}, "longest_move_of_an_atom_Å": {"HSE06": 0.4, "DD-r²SCAN": 0.42, "HISS": 0.4, "r²SCAN": 0.42}, "part_of_each_relaxation_energy_from_ions_beyond_the_cell_eV": 0.21, "states": [{"charge": -2, "net_spin_μB": 1, "structure_in_HSE06": "One Al lies on a 4-fold site of Si, with 4 N at 1.82 to 1.88 Å. One C lies 0.56 Å from a 4-fold site of Si, with 3 N at 1.42 to 1.46 Å. Those two atoms are 3.03 Å apart.", "relaxation_energy_eV": {"HSE06": 1.88, "DD-r²SCAN": 2.05, "HISS": 2.08, "r²SCAN": 1.88}, "phonon_energy_meV": {"HSE06": 47, "DD-r²SCAN": 50, "HISS": 51, "r²SCAN": 48}, "Huang_Rhys_factor": {"HSE06": 37.0, "DD-r²SCAN": 38.0, "HISS": 39.0, "r²SCAN": 36.0}}, {"charge": -3, "net_spin_μB": 0, "structure_in_HSE06": "One Al lies on a 4-fold site of Si, with 4 N at 1.83 to 1.89 Å. One C lies 0.96 Å from a 4-fold site of Si, with 3 N at 1.46 to 1.52 Å and 1 Si at 1.90 Å. Those two atoms are 3.16 Å apart.", "relaxation_energy_eV": {"HSE06": 1.77, "DD-r²SCAN": 1.98, "HISS": 1.97, "r²SCAN": 1.76}, "phonon_energy_meV": {"HSE06": 81, "DD-r²SCAN": 85, "HISS": 85, "r²SCAN": 81}, "Huang_Rhys_factor": {"HSE06": 21.0, "DD-r²SCAN": 22.0, "HISS": 22.0, "r²SCAN": 21.0}}], "electron_capture": {"reaction": "Al_Si–C_Si(-2) + e⁻ → Al_Si–C_Si(-3)", "centre": "repulsive", "energy_released_eV": {"HSE06": 1.1, "DD-r²SCAN": 1.61, "HISS": 1.34, "r²SCAN": 0.89}, "barrier_on_the_curves_eV": {"DD-r²SCAN": 0.04, "HISS": 0.09}, "Marcus's_barrier_eV": {"HSE06": 0.07, "DD-r²SCAN": 0.02, "HISS": 0.06, "r²SCAN": 0.12}, "absorbed_light_that_frees_the_carrier_eV": {"HSE06": 2.99, "DD-r²SCAN": 3.66, "HISS": 3.42, "r²SCAN": 2.77}, "doubts_on_the_cross_section": "A point charge overstates the repulsion of so heavy or weakly screened a carrier.", "direct_multiphonon_cross_section_at_300_K_cm²": {"HSE06": 1.2e-20, "DD-r²SCAN": 1.8e-19, "HISS": 2.1e-20, "r²SCAN": 7.1e-22}, "its_range_among_the_hybrids_in_decades": 1.2, "in_HSE06": {"coupling_eV_per_u½Å": 0.065, "coupling_taken_at": "Al_Si–C_Si(-3)", "Sommerfeld_factor_at_300_K": 1.1e-05, "coefficient_at_300_K_cm³_per_s": 1.7e-13, "cross_section_cm²": {"150 K": 1.6e-22, "450 K": 1.1e-19}, "its_activation_energy_near_300_K_eV": 0.15}}, "hole_capture": {"reaction": "Al_Si–C_Si(-3) + h⁺ → Al_Si–C_Si(-2)", "centre": "attractive", "energy_released_eV": {"HSE06": 4.66, "DD-r²SCAN": 5.34, "HISS": 5.29, "r²SCAN": 4.1}, "barrier_rests_on_an_extended_curve_in": "HSE06 and r²SCAN", "barrier_on_the_curves_eV": {"DD-r²SCAN": "not found, as too few points count", "HISS": "not found, as too few points count", "r²SCAN": "1.3 to 1.9, by where the extension begins"}, "Marcus's_barrier_eV": {"HSE06": 1.1, "DD-r²SCAN": 1.37, "HISS": 1.31, "r²SCAN": 0.71}, "emitted_light_eV": {"HSE06": 2.78, "DD-r²SCAN": 3.29, "HISS": 3.2, "r²SCAN": 2.22}, "its_width_at_0_K_eV": {"HSE06": 0.82, "DD-r²SCAN": 0.86, "HISS": 0.88, "r²SCAN": 0.78}, "doubts_on_the_cross_section": "An attractive centre often captures much faster through its hydrogen-like states.", "direct_multiphonon_cross_section_at_300_K_cm²": {"HSE06": 3.3e-22}, "in_HSE06": {"coupling_eV_per_u½Å": 0.038, "coupling_taken_at": "Al_Si–C_Si(-2)", "Sommerfeld_factor_at_300_K": 62.0, "coefficient_at_300_K_cm³_per_s": 3.8e-15, "cross_section_cm²": {"150 K": 4.1e-22, "450 K": 6.2e-22}, "its_activation_energy_near_300_K_eV": 0.02}}, "agreement_between_methods": {"the_level_lies": {"in the gap's upper half": "HSE06, DD-r²SCAN, HISS and r²SCAN"}, "the_electron's_capture_is": {"not inverted": "HSE06, DD-r²SCAN, HISS and r²SCAN"}, "the_hole's_capture_is": {"inverted": "HSE06, DD-r²SCAN, HISS and r²SCAN"}, "range_of_λ_among_the_hybrids_as_percent_of_its_mean": 10}, "atoms_in_HSE06": {"orbital_that_takes_the_carrier": "By Löwdin's projections at x = 0.5 and one k-point, which can make like atoms differ, it has 51% on C1 (mostly p), 8% on Si1 (mostly p), 6% on N1 (mostly p) and 6% on N2 (mostly p), and 2% on the half of the atoms that is furthest from the defect.", "bonds_and_near_distances_that_change_most_Å_from_-2_to_-3": ["Si1–C1 2.472 → 1.903", "Si1–N7 1.743 → 1.901", "N2–C1 1.443 → 1.513", "Si2–N3 1.763 → 1.694", "N3–C1 1.457 → 1.517", "N1–C1 1.418 → 1.462"], "columns": "atom | place at x = 0, in Å from the defect's middle | move to x = 1, in Å | moments at x = 0 and 1, in μB | Bader charges likewise", "nearest_atoms": ["Al1 | -0.03 -1.19 0.94 | -0.02 0.03 -0.03 | 0.02 0.00 | 2.51 2.51", "C1 | 0.03 1.19 -0.94 | 0.14 -0.10 -0.36 | 0.50 0.00 | 1.09 0.43", "N1 | 0.01 -0.21 -0.67 | -0.05 -0.02 -0.02 | 0.08 0.00 | -1.93 -1.95", "N2 | 1.24 1.90 -0.61 | 0.02 -0.01 -0.02 | 0.07 0.00 | -1.94 -1.97", "N3 | -0.92 1.74 -1.90 | -0.10 0.12 0.04 | 0.05 0.00 | -1.97 -1.96", "N4 | -0.03 -0.33 2.55 | 0.00 0.00 -0.01 | 0.00 0.00 | -2.41 -2.42", "N5 | 1.38 -2.41 0.95 | -0.01 0.01 0.00 | 0.00 0.00 | -2.40 -2.40", "N6 | -1.49 -2.36 0.97 | 0.00 0.00 0.00 | 0.00 0.00 | -2.40 -2.40", "Si1 | -0.20 1.29 -3.40 | 0.10 -0.05 0.23 | 0.05 0.00 | 3.18 3.16", "Si2 | -2.55 2.40 -1.83 | -0.05 0.04 0.01 | 0.02 0.00 | 3.17 3.17", "N7 | -1.05 1.76 -4.84 | 0.04 -0.03 0.08 | 0.01 0.00 | -2.40 -2.37"]}, "curves_in_HSE06": {"columns": "x | Q in u½Å | the cell's energy in eV above its own minimum, of Al_Si–C_Si(-2) | of Al_Si–C_Si(-3). Brackets mark a point that the curve leaves out, as one charge's electrons are changing their state there or before it, and a dash one that wasn't obtained.", "points": ["-1.03 | -2.42 | 2.605 | (4.547)", "-0.79 | -1.85 | 1.417 | 3.421", "-0.56 | -1.30 | 0.636 | 2.649", "-0.34 | -0.80 | 0.211 | 2.149", "0.00 | 0.00 | 0.000 | 1.567", "0.25 | 0.58 | 0.077 | 1.146", "0.50 | 1.17 | 0.312 | 0.666", "0.75 | 1.75 | 0.798 | 0.214", "1.00 | 2.34 | 1.677 | 0.000", "1.22 | 2.84 | 2.823 | 0.236", "1.34 | 3.12 | (3.604) | 0.626", "1.48 | 3.46 | (4.644) | 1.434", "1.62 | 3.79 | – | 2.642"]}, "host_crystal": {"primitive_cell_Å": ["0.0000 0.0000 -2.9061", "3.8027 -6.5865 0.0000", "-7.6055 0.0000 0.0000"], "supercell_matrix": [[0, 2, 1], [0, 1, -1], [-4, -1, 0]], "nearest_image_Å": 13.2, "means_over_directions_in_r²SCAN": {"optical_permittivity": 4.02, "static_permittivity": 7.75, "mean_longitudinal_optical_phonon_meV": 130}, "masses_of_one_band_and_valley_in_HSE06": {"electron": {"density_of_states": 0.71, "harmonic_mean": 0.47}, "hole": {"density_of_states": 1.0, "harmonic_mean": 0.96}}}, "notes_on_the_results": {"notes_with_values_in_HSE06_unless_they_name_another_method": ["In the search for starts this pair at -2 and -3 lay above its separated parts at every Fermi level, so there it isn't bound, and would last only while they can't move.", "In r²SCAN the range of the hole's barrier includes an extension from a point at which two orbitals seem to mix, which tends to be too high."]}, "run_times": ["HSE06 relaxation and search for lower electronic states in our DFT code, 3 runs (168 atoms): 18 to 28 s each on one H100.", "HSE06 in our DFT code: both charges' relaxations, the points of both curves, and the searches for lower electronic states (168 atoms): 181 s on one H100.", "HSE06 relaxation of the perfect supercell, and band edges in the primitive cell, in our DFT code (168 atoms): 27 s on one H200.", "HSE06 electron–phonon couplings with the band edges in our DFT code (168 atoms): 105 s on one H100.", "DD-r²SCAN in our DFT code: both charges' relaxations, the points of both curves, and the searches for lower electronic states (168 atoms): 157 s on one H100.", "DD-r²SCAN relaxation of the perfect supercell, and band edges in the primitive cell, in our DFT code (168 atoms): 17 s on one H200.", "HISS in our DFT code: both charges' relaxations, the points of both curves, and the searches for lower electronic states (168 atoms): 217 s on one H100.", "HISS relaxation of the perfect supercell, and band edges in the primitive cell, in our DFT code (168 atoms): 37 s on one H200.", "r²SCAN in our DFT code: both charges' relaxations, the points of both curves, and the searches for lower electronic states (168 atoms): 499 s on 32 vCPUs (AMD EPYC 9755).", "r²SCAN relaxation of the perfect supercell, and band edges in the primitive cell, in our DFT code (168 atoms): 12 s on 32 vCPUs (AMD EPYC)."]}